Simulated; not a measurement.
{"formula": "MgCdS2", "space_group": "I-42d", "property": "relaxed structure and formation energy", "method": {"name": "r²SCAN", "program": "dft", "known_error": "On compounds other than oxides and halides in our tests, it missed measured formation enthalpies by 0.06 eV per atom and volumes by 1.6% on average. Its competing phases and elements may have used any of our builds. Put on one zero, their energies agreed within 0.13 meV per atom in nine of ten, but about one magnetic run in fifty ended in another state."}, "notes": ["A learned potential took the relaxation's first steps, and DFT finished it. No distortion of lower symmetry was looked for, except any that an order of spins or orbitals brings, so the crystal may be unstable against one.", "The hull is built from a list of measured and predicted phases of these elements, in the same method. Most of those were relaxed by a learned potential and then loosely by DFT, which in a few left the potential's cell as it was.", "The formation energy is relative to hcp Mg, hcp Cd and orthorhombic S₈.", "The gap in r²SCAN is typically 20 to 30% too narrow, by our tests."], "values": {"formation_energy_eV_per_atom": -1.227, "energy_above_hull_meV_per_atom": 16, "cohesive_energy_eV_per_atom": 3.4, "band_gap_eV": 2.71, "gap_is_direct": true, "least_direct_gap_eV": 2.71, "density_g_per_cm3": 3.48, "volume_Å3_per_atom": 23.95, "magnetic_order": "none", "dimensions_of_bonding": 3, "is_polar": false, "nearest_neighbours_Å": {"Mg–S": 2.45, "Cd–S": 2.55}, "neighbours": {"Mg": "4 S at 2.45 Å [MgS₄ tetrahedron]", "Cd": "4 S at 2.55 Å [CdS₄ tetrahedron]", "S": "2 Mg at 2.45 Å and 2 Cd at 2.55 Å"}, "lowest_mixture_of_other_formulas": [{"formula": "CdS", "space_group": "P6_3mc", "share_of_atoms": 0.5, "formation_energy_eV_per_atom": -0.81, "structure_is_from": "the Materials Project"}, {"formula": "MgS", "space_group": "Fm-3m", "share_of_atoms": 0.5, "formation_energy_eV_per_atom": -1.677, "structure_is_from": "the Materials Project"}], "energy_above_that_mixture_meV_per_atom": 16}, "structure": {"cell": {"a": 5.763, "c": 11.54}, "sites": [["Mg", "4a", 0, 0, 0], ["Cd", "4b", 0, 0, 0.5], ["S", "8d", 0.2351, 0.25, 0.125]], "relaxed_in": "r²SCAN", "before_relaxation": {"source": "a calculated one from the Alexandria database", "space_group": "I-42d", "cell": {"a": 5.816, "c": 11.628}, "sites": [["Mg", "4a", 0, 0, 0], ["Cd", "4b", 0, 0, 0.5], ["S", "8d", 0.2346, 0.25, 0.125]]}}, "notes_on_the_results": {"notes": ["Through its 4 S, Mg shares corners with 4 Mg (Mg–S–Mg 113°) and 8 Cd. Through its 4 S, Cd shares corners with 8 Mg and 4 Cd (Cd–S–Cd 106°).", "Another structure of this formula, one built by analogy in space group P-4m2, lies 2 meV per atom above the crystal, which counts as a tie, and has nearly the same volume.", "No moments survive from a start with parallel spins.", "The band gap is direct, at Γ."]}, "run_times": {"relaxation_and_ground_state": ["The learned potential PET-MAD, first guess at the structure, which DFT may not use (8 atoms): 11 s on 4 vCPUs (AMD EPYC).", "r²SCAN single point, 2 runs (8 atoms): 10 s (75 k-points, spin-polarised) and 10 s (200 k-points) on 4 vCPUs (AMD EPYC).", "r²SCAN relaxation (8 atoms, 75 k-points, 4 steps): 10 s on 4 vCPUs (AMD EPYC).", "r²SCAN single point with band energies, 2 runs (8 atoms, 75 k-points): 7 s (bands at 3 k-points) and 11 s (bands at 49 k-points) on 4 vCPUs (AMD EPYC).", "Together these used 3.9 vCPU-minutes."]}}